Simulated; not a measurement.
{"formula": "Hf3Zr2Sn2", "space_group": "C2/m", "property": "Mössbauer parameters", "of": {"nucleus": "119Sn"}, "method": {"name": "r²SCAN", "program": "dft", "known_error": "In our tests its isomer shifts missed 27 measured ones by 0.12 mm/s on average, and its splittings were typically a quarter off, and too large for tin(II)."}, "notes": ["The parameters are for atoms at rest. Velocities are for the γ ray of 23.87 keV. The splitting has the sign of eQVzz, for the excited level's tabulated quadrupole moment Q of −132 mb (Stone, IAEA, INDC(NDS)-0833, 2021).", "The isomer shift is against CaSnO₃ or SnO₂, from the density at the nucleus by a straight line that is fitted to the measured shifts of 27 sites. How well it ranks similar crystals hasn't been tested.", "Spin–orbit coupling is left out, which can move the gradients at and beside Hf and Sn. In our tests it moved some heavy elements' by next to nothing, and Bi's in Bi₂Se₃ by over half."], "structure": {"cell": {"a": 10.434, "b": 4.06, "c": 7.345, "beta": 95.48}, "sites": [["Hf", "2a", 0, 0, 0], ["Hf", "4i", 0.2865, 0, 0.8623], ["Zr", "4i", 0.1389, 0, 0.427], ["Sn", "4i", 0.4217, 0, 0.2724]], "relaxed_in": "r²SCAN", "starting_structure": "a calculated one from the Alexandria database"}, "values": {"sites": {"Sn": {"isomer_shift_mm_per_s": 1.55, "quadrupole_splitting_mm_per_s": 0.36, "Vzz_1e21_V_per_m2": -4.09, "asymmetry": 0.68, "Vzz_axis": "along b"}}}, "ground_state": {"method": "r²SCAN", "program": "dft", "energy_above_hull_meV_per_atom": 94, "magnetic_order": "none"}, "notes_on_the_results": {"notes": ["By Löwdin's projections, Sn's valence shell holds 1.29 s and 3.12 p electrons, of which the p orbital along the axis of Vzz holds 1.05 electrons, and the two across it 1.03 each on average. These counts move charge from anions to cations, so they compare only between sites with like neighbours, and to about 0.03 electron. In our tests an imbalance of under 0.2 electron followed the gradient poorly. In a few test crystals an s electron was worth about +3.6 mm/s of shift, and a p electron −0.4."]}, "run_times": {"this_property": ["r²SCAN single point with electric field gradients, 2 runs (7 atoms): 17 s (1,296 k-points) and 32 s (2,700 k-points) on 16 vCPUs (AMD EPYC).", "r²SCAN single point (7 atoms, 576 k-points): 14 s on 16 vCPUs (AMD EPYC).", "Together these used 17 vCPU-minutes."]}}